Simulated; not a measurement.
{"formula": "Mg6Bi2AsN", "space_group": "Fm-3m", "property": "refractive index and optical absorption", "method": {"name": "r²SCAN with spin–orbit coupling, by independent particles, with the shift that would give HSE06's gap without the coupling, and without excitons, local fields or phonons", "program": "dft", "known_error": "In our tests it missed 15 measured gaps of compounds of Tl, Pb or Bi by 0.4 eV on average, mostly too low, and eight refractive indices were 4% too high."}, "notes": ["Each transition is smeared by 0.1 eV, which limits how well an onset is placed.", "The remaining notes are on the crystal's structure and ground state.", "The ground state's two gaps alone don't show whether spin–orbit coupling has inverted the bands.", "Without spin–orbit coupling, the gap in r²SCAN of a compound of Pb, Bi or Po can be far wider than the real one, as it is in PbTe and Bi₂Te₃.", "With spin–orbit coupling a gap in r²SCAN is usually too narrow, unless the bands are inverted, so it needn't be nearer the real one than the gap without."], "caution": "Some of these results are doubtful; see the notes after them.", "values": {"refractive_index_at_long_wavelengths": 4.09, "electronic_permittivity": 16.7, "refractive_index_at_589_nm": 4.6, "abbe_number": null, "onset_of_direct_absorption_at_1_per_μm_eV": 0.56, "onset_above_band_gap_eV": 0.18, "onset_of_direct_absorption_at_10_per_μm_eV": 1.61, "direct_absorption_at_589_nm_per_μm": 31, "efficiency_of_an_ideal_solar_cell_0.5_μm_thick_by_direct_absorption_percent": 8.3}, "structure": {"cell": {"a": 9.37}, "sites": [["Mg", "24e", 0.273, 0, 0], ["Bi", "8c", 0.25, 0.25, 0.25], ["As", "4a", 0, 0, 0], ["N", "4b", 0.5, 0.5, 0.5]], "relaxed_in": "r²SCAN", "starting_structure": "a calculated one from the Alexandria database"}, "ground_state": {"method": "r²SCAN", "program": "dft", "energy_above_hull_meV_per_atom": 65, "magnetic_order": "none"}, "notes_on_the_results": {"notes": ["Every transition is moved up by 0.05 eV, which without the coupling would make the least direct gap 0.75 eV, as in HSE06. The coupling narrows r²SCAN's least direct gap by 0.37 eV, to 0.33 eV, which the shift makes 0.38 eV. It narrows r²SCAN's band gap by 0.37 eV, and the same change turns the 0.75 eV in HSE06 into 0.38 eV.", "Up to 7 eV, the mean ε₂, smoothed by 0.1 eV, has a peak of 23 at 3.1 eV.", "Light of 589 nm lies above the direct gap, so the index there is the real part of a complex one, which we haven't tested and which can change fast with the wavelength. The index doesn't rise from 656 nm to 486, where it is 4.69 and 4.49, so it has no Abbe number.", "Sunlight (AM1.5G) offers 67.1 mA/cm² above the band gap of 0.38 eV, of which a film 500 nm thick on a mirror, with no reflection at its front, absorbs 64.2. With only the radiative loss of a perfect absorber with that gap, a film's efficiency would be 8.3%.", "Without the coupling, by the same functional and shift, absorption would reach 1 per μm at 0.86 eV, which is 0.11 eV above its band gap of 0.75 eV; at 589 nm the absorption would be 26 per μm and the index 4.82; a film's efficiency would be 22.8%."]}, "run_times": {"this_property": ["HSE06 single point with band energies (10 atoms, 4×4×4 k-mesh, bands at 1 k-point): 15 s on 16 vCPUs (AMD EPYC).", "r²SCAN+SOC single point with band energies (10 atoms, 4×4×4 k-mesh, with a search for the band edges over many further k-points): 6 s on 16 vCPUs (AMD EPYC).", "r²SCAN+SOC ground state and band symmetries (10 atoms, 4×4×4 k-mesh): 18 s on 16 vCPUs (AMD EPYC).", "r²SCAN+SOC single point with independent-particle optics (10 atoms, 5×5×5 k-mesh, 25×25×25 k-mesh for the optics, 190 bands): 4.3 min on 16 vCPUs (AMD EPYC).", "r²SCAN single point with independent-particle optics (10 atoms, 5×5×5 k-mesh, 25×25×25 k-mesh for the optics, 95 bands): 37 s on 16 vCPUs (AMD EPYC).", "r²SCAN single point with independent-particle optics (10 atoms, 6×6×6 k-mesh, 95 bands, k·p interpolation between the k-points): 18 s on 4 vCPUs (AMD EPYC).", "Together these used 91 vCPU-minutes."]}}